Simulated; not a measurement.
{"material": "amorphous Hf₅₉Zr₃₅Ba₆ oxide", "family": "amorphous high-κ oxides", "design": {"base": "Hf", "second": "Zr", "second_percent": 35, "third": "Ba", "third_percent": 6, "fourth": null, "fourth_percent": 0, "nitrogen": 0}, "nominal_atomic_percent": {"Ba": 2.04, "Hf": 20.07, "O": 65.99, "Zr": 11.9}, "method": "One cell of this glass, which learned potentials quenched from the melt and DFT then relaxed. One cell's values scatter about the glass's. Springs kept the hot anions from pairing. So fast a quench leaves more disorder than a real glass has, and the composition may really crystallise or unmix. VASP then calculated the cells in r²SCAN+rVV10 at one k-point, without spin. A cell counts as relaxed if no force is over 0.15 eV/Å. A learned potential proposes how the ions follow a strain or a field, and directions in which it slides are pinned. That can leave one cell's modulus a fifth too high. The moduli are Voigt's averages, an upper bound. Neighbours are counted within 1.32 times the cation's usual distance to its three nearest anions, and their means are over the cations. The mean bond length averages each kind of bond's median. The formation energy is from the elements' crystals and molecules, whose runs had their own cutoff and k-meshes, with no correction. The electrons' responses are plain r²SCAN's. The spectrum is of independent electrons on a finer mesh, with the empty bands raised by HSE06's shift. Tauc's line is fitted where α is 30,000 to 200,000 per cm, and no gap is given where it ends well below the cells' lowest transitions. The index is at 633 nm, from ε∞ in a finite field, with that spectrum's dispersion.", "check_against_measurements": {"summary": "Against measurements on dense films and bulk glasses of oxides and oxynitrides, this method's mean error, and its root-mean-square error in a change, were: density 1% low and 5% (45 cases); Young's modulus 18% low and 21% (29 cases); index 1% high and 3% (34 cases); dielectric constant κ 3% low and 37% (76 cases); Tauc gap 13% low and 23% (31 cases, and 1 with no value). Over amorphous materials of all sorts, they were 1% high and 2% for 50 bond lengths, and 1% high and 13% for 53 coordination numbers. No formation energy or thermal conductivity was compared.", "properties": {"density": {"bar": "met", "least_change_taken_as_resolved": "12%"}, "Young's modulus": {"bar": "missed, with an error in a change of 21% (23% among films), against a bar of 11% and 64% for predicting no change", "least_change_taken_as_resolved": "26%"}, "refractive index": {"bar": "missed, with an error in a change of 4.1% among films, against a bar of 3.5% and 19% for predicting no change", "least_change_taken_as_resolved": "7%"}, "dielectric constant κ": {"bar": "missed, with an error in a change of 37% (45% among films), against a bar of 15% and 90% for predicting no change", "least_change_taken_as_resolved": "57%"}, "Tauc gap": {"bar": "missed, with an error in a change of 23%, against a bar of 9% and 39% for predicting no change", "least_change_taken_as_resolved": "26%"}, "mean bond length": {"bar": "missed, with an error in a change of 2.7% among films, against a bar of 2% and 22% for predicting no change", "least_change_taken_as_resolved": "4%"}, "mean coordination number": {"bar": "missed, with an error in a change of 13% (15% among films), against a bar of 10% and 69% for predicting no change", "least_change_taken_as_resolved": "17%"}}}, "known_limit": "In the comparison with measurements, five of nine films with much La or Zr had a calculated κ of 1.6 to 1.8 times the measured one, though two of LaLuO₃ had a third too little. So a rise in κ that comes from adding either may not be real.", "atoms_in_the_cell": {"Ba": 2, "Hf": 20, "O": 66, "Zr": 12}, "density_g_per_cm3": 7.854, "youngs_modulus_gpa": 137.475, "mean_coordination": 6.559, "mean_bond_length_angstrom": 2.165, "formation_energy_ev_per_atom": -3.698, "bulk_modulus_gpa": 132.661, "shear_modulus_gpa": 51.788, "failures": [], "structure_from_the_learned_potential": {"cubic_cell_side_angstrom": 10.859, "positions_angstrom": {"Ba": [[0.161, 6.897, 8.342], [7.496, 4.16, 3.182]], "Hf": [[10.848, 10.157, 6.059], [0.316, 7.436, 4.398], [7.181, 7.855, 10.096], [10.737, 4.972, 1.793], [1.832, 1.689, 1.077], [6.205, 9.777, 7.52], [4.909, 1.865, 2.183], [4.246, 10.18, 10.529], [5.131, 6.617, 7.702], [7.944, 1.544, 6.193], [7.846, 4.49, 7.958], [5.027, 3.685, 5.924], [2.87, 4.073, 8.499], [10.713, 2.754, 7.72], [10.645, 8.86, 1.068], [5.491, 10.198, 4.231], [2.862, 9.26, 6.848], [1.444, 0.331, 8.984], [2.296, 10.166, 2.928], [6.09, 1.771, 9.383]], "O": [[8.88, 9.428, 2.31], [0.953, 8.666, 2.857], [5.487, 1.017, 0.291], [10.476, 1.415, 9.446], [3.754, 8.335, 0.649], [1.02, 10.555, 1.078], [6.546, 6.772, 1.127], [5.109, 3.418, 3.915], [2.809, 0.908, 10.316], [10.136, 0.0, 4.389], [3.609, 0.217, 1.615], [7.968, 8.992, 8.576], [4.218, 5.676, 1.185], [1.698, 0.339, 7.016], [9.083, 1.606, 1.761], [8.99, 4.519, 0.953], [0.358, 3.058, 0.8], [4.581, 9.939, 6.149], [1.722, 2.402, 8.553], [6.935, 10.687, 5.63], [5.037, 0.114, 8.776], [8.392, 2.139, 4.389], [9.694, 0.829, 7.017], [9.544, 8.534, 5.55], [0.949, 7.69, 10.808], [1.134, 8.349, 6.101], [6.429, 7.93, 6.529], [7.797, 6.513, 4.012], [3.218, 2.98, 1.781], [6.433, 0.563, 2.803], [4.605, 3.3, 9.481], [5.938, 3.433, 1.275], [1.806, 5.485, 1.596], [5.435, 8.37, 8.914], [8.982, 3.372, 6.698], [6.466, 9.454, 0.316], [7.238, 3.529, 9.689], [9.431, 10.124, 10.853], [7.363, 0.609, 8.061], [0.488, 2.356, 5.552], [1.725, 5.214, 9.65], [4.135, 5.866, 9.466], [10.1, 6.818, 2.544], [2.758, 9.593, 8.899], [10.509, 3.879, 3.409], [3.928, 4.95, 7.006], [8.9, 7.625, 0.299], [6.682, 5.992, 9.271], [4.493, 6.188, 3.677], [3.481, 7.469, 7.109], [6.467, 2.74, 7.036], [3.747, 2.326, 6.603], [6.452, 5.268, 6.546], [2.552, 3.598, 4.544], [9.722, 3.927, 9.055], [8.734, 6.226, 7.597], [10.192, 5.961, 5.341], [4.082, 0.88, 4.015], [1.924, 10.37, 4.915], [7.923, 1.2, 10.37], [1.032, 4.429, 7.179], [10.809, 9.757, 8.303], [3.904, 9.016, 3.443], [1.427, 1.315, 3.083], [6.404, 8.647, 3.142], [1.673, 5.971, 4.151]], "Zr": [[7.747, 10.847, 1.257], [4.871, 7.548, 2.283], [8.16, 7.088, 5.879], [10.157, 1.705, 3.497], [2.649, 6.534, 0.014], [8.078, 7.584, 2.312], [0.716, 4.441, 5.187], [9.248, 2.817, 10.755], [5.58, 4.781, 10.666], [3.271, 4.802, 3.022], [9.095, 10.683, 8.985], [2.484, 1.574, 5.259]]}}, "structure_relaxed_by_dft": {"cubic_cell_side_angstrom": 10.822, "positions_angstrom": {"Ba": [[0.192, 6.877, 8.288], [7.473, 4.143, 3.164]], "Hf": [[10.8, 10.112, 6.036], [0.298, 7.403, 4.37], [7.146, 7.818, 10.049], [10.692, 4.952, 1.757], [1.831, 1.696, 1.066], [6.185, 9.756, 7.489], [4.894, 1.853, 2.181], [4.243, 10.134, 10.491], [5.108, 6.602, 7.664], [7.92, 1.546, 6.178], [7.837, 4.483, 7.943], [5.025, 3.689, 5.896], [2.867, 4.043, 8.464], [10.688, 2.734, 7.697], [10.608, 8.826, 1.07], [5.482, 10.155, 4.219], [2.841, 9.232, 6.807], [1.446, 0.312, 8.972], [2.29, 10.135, 2.912], [6.057, 1.774, 9.349]], "O": [[8.855, 9.387, 2.301], [0.951, 8.636, 2.852], [5.474, 1.015, 0.295], [10.443, 1.411, 9.427], [3.733, 8.312, 0.659], [1.022, 10.517, 1.063], [6.514, 6.725, 1.088], [5.094, 3.383, 3.895], [2.816, 0.905, 10.286], [10.095, 10.819, 4.366], [3.603, 0.215, 1.609], [7.935, 8.957, 8.531], [4.198, 5.656, 1.198], [1.683, 0.337, 7.002], [9.041, 1.606, 1.751], [8.937, 4.526, 0.931], [0.354, 3.065, 0.801], [4.563, 9.907, 6.127], [1.724, 2.381, 8.546], [6.922, 10.645, 5.616], [5.021, 0.116, 8.74], [8.355, 2.138, 4.367], [9.661, 0.823, 6.999], [9.496, 8.506, 5.531], [0.933, 7.647, 10.764], [1.126, 8.315, 6.056], [6.385, 7.907, 6.501], [7.773, 6.486, 3.983], [3.206, 2.977, 1.769], [6.411, 0.559, 2.804], [4.586, 3.295, 9.458], [5.924, 3.419, 1.268], [1.794, 5.489, 1.615], [5.406, 8.348, 8.895], [8.964, 3.358, 6.671], [6.431, 9.413, 0.318], [7.223, 3.516, 9.666], [9.405, 10.096, 10.819], [7.337, 0.62, 8.028], [0.474, 2.336, 5.527], [1.716, 5.159, 9.64], [4.124, 5.864, 9.438], [10.069, 6.799, 2.524], [2.755, 9.549, 8.872], [10.455, 3.88, 3.389], [3.934, 4.942, 6.984], [8.874, 7.61, 0.284], [6.659, 5.966, 9.207], [4.489, 6.161, 3.691], [3.445, 7.441, 7.094], [6.444, 2.743, 7.022], [3.74, 2.334, 6.593], [6.459, 5.259, 6.491], [2.538, 3.576, 4.532], [9.692, 3.917, 9.015], [8.717, 6.221, 7.594], [10.138, 5.933, 5.334], [4.063, 0.864, 4.003], [1.919, 10.332, 4.903], [7.887, 1.189, 10.325], [1.051, 4.401, 7.156], [10.772, 9.71, 8.275], [3.891, 8.98, 3.444], [1.424, 1.308, 3.068], [6.389, 8.618, 3.124], [1.668, 5.955, 4.156]], "Zr": [[7.719, 10.813, 1.253], [4.846, 7.524, 2.287], [8.118, 7.048, 5.862], [10.124, 1.708, 3.489], [2.637, 6.507, 0.015], [8.047, 7.548, 2.286], [0.697, 4.425, 5.167], [9.2, 2.806, 10.71], [5.568, 4.786, 10.645], [3.251, 4.783, 3.02], [9.057, 10.643, 8.953], [2.48, 1.564, 5.251]]}}, "run_times": ["melt and quench on the learned potential PET-MAD-S 1.6 (with VASP's single points, to correct its pressure), 6 runs (100 atoms): 5,868 to 10,752 s each on 4 vCPUs (AMD EPYC).", "r²SCAN+rVV10 relaxation in VASP, 6 runs (100 atoms): 327 to 1,220 s each on 16 vCPUs (AMD EPYC, Intel Xeon).", "r²SCAN response to a field in VASP, 4 runs (100 atoms): 2,246 to 3,291 s each on 16 vCPUs (AMD EPYC).", "r²SCAN+rVV10 force constants in VASP, 4 runs (100 atoms): 708 to 1,133 s each on 16 vCPUs (AMD EPYC).", "r²SCAN+rVV10 elastic constants in VASP, 6 runs (100 atoms): 1,018 to 1,531 s each on 16 vCPUs (AMD EPYC, Intel Xeon).", "HSE06 levels in VASP, 4 runs (100 atoms): 276 to 477 s each on 16 vCPUs (AMD EPYC).", "r²SCAN optical spectrum in VASP, 4 runs (100 atoms): 718 to 1,549 s each on 16 vCPUs (AMD EPYC, Intel Xeon)."]}